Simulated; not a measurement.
{"material": "amorphous B₅₀Si₅₀ oxide", "family": "silicate glasses and oxynitrides", "design": {"base": "Si", "second": "B", "second_percent": 50, "third": null, "third_percent": 0, "fourth": null, "fourth_percent": 0, "nitrogen": 0}, "nominal_atomic_percent": {"B": 18.18, "O": 63.64, "Si": 18.18}, "method": "One cell of this glass, which learned potentials quenched from the melt and DFT then relaxed. One cell's values scatter about the glass's. Springs kept the hot anions from pairing. So fast a quench leaves more disorder than a real glass has, and the composition may really crystallise or unmix. VASP then calculated the cells in r²SCAN+rVV10 at one k-point, without spin. A cell counts as relaxed if no force is over 0.15 eV/Å. A learned potential proposes how the ions follow a strain or a field, and directions in which it slides are pinned. That can leave one cell's modulus a fifth too high. The moduli are Voigt's averages, an upper bound. Neighbours are counted within 1.32 times the cation's usual distance to its three nearest anions, and their means are over the cations. The mean bond length averages each kind of bond's median. The formation energy is from the elements' crystals and molecules, whose runs had their own cutoff and k-meshes, with no correction. The electrons' responses are plain r²SCAN's. The spectrum is of independent electrons on a finer mesh, with the empty bands raised by HSE06's shift. Tauc's line is fitted where α is 30,000 to 200,000 per cm, and no gap is given where it ends well below the cells' lowest transitions. The index is at 633 nm, from ε∞ in a finite field, with that spectrum's dispersion.", "check_against_measurements": {"summary": "Against measurements on dense films and bulk glasses of oxides and oxynitrides, this method's mean error, and its root-mean-square error in a change, were: density 1% low and 5% (45 cases); Young's modulus 18% low and 21% (29 cases); index 1% high and 3% (34 cases); dielectric constant κ 3% low and 37% (76 cases); Tauc gap 13% low and 23% (31 cases, and 1 with no value). Over amorphous materials of all sorts, they were 1% high and 2% for 50 bond lengths, and 1% high and 13% for 53 coordination numbers. No formation energy or thermal conductivity was compared.", "properties": {"density": {"bar": "met", "least_change_taken_as_resolved": "12%"}, "Young's modulus": {"bar": "missed, with an error in a change of 21% (23% among films), against a bar of 11% and 64% for predicting no change", "least_change_taken_as_resolved": "26%"}, "refractive index": {"bar": "missed, with an error in a change of 4.1% among films, against a bar of 3.5% and 19% for predicting no change", "least_change_taken_as_resolved": "7%"}, "dielectric constant κ": {"bar": "missed, with an error in a change of 37% (45% among films), against a bar of 15% and 90% for predicting no change", "least_change_taken_as_resolved": "57%"}, "Tauc gap": {"bar": "missed, with an error in a change of 23%, against a bar of 9% and 39% for predicting no change", "least_change_taken_as_resolved": "26%"}, "mean bond length": {"bar": "missed, with an error in a change of 2.7% among films, against a bar of 2% and 22% for predicting no change", "least_change_taken_as_resolved": "4%"}, "mean coordination number": {"bar": "missed, with an error in a change of 13% (15% among films), against a bar of 10% and 69% for predicting no change", "least_change_taken_as_resolved": "17%"}}}, "atoms_in_the_cell": {"B": 18, "O": 63, "Si": 18}, "density_g_per_cm3": 2.125, "youngs_modulus_gpa": 37.601, "mean_coordination": 3.5, "mean_bond_length_angstrom": 1.511, "formation_energy_ev_per_atom": -2.752, "static_dielectric_constant": 3.866, "refractive_index": 1.479, "tauc_gap_ev": 8.115, "bulk_modulus_gpa": 19.981, "shear_modulus_gpa": 15.847, "electronic_dielectric_constant": 2.163, "hse06_gap_between_levels_at_gamma_ev": 7.175, "failures": [], "structure_from_the_learned_potential": {"cubic_cell_side_angstrom": 11.071, "positions_angstrom": {"B": [[7.908, 4.016, 0.01], [9.311, 8.179, 4.799], [6.889, 5.781, 9.518], [2.684, 5.431, 9.191], [4.48, 0.89, 3.094], [2.48, 6.369, 0.391], [5.048, 2.574, 9.436], [2.386, 0.964, 7.765], [7.59, 7.803, 0.834], [0.381, 6.102, 1.91], [3.249, 3.28, 8.077], [5.695, 4.978, 2.743], [9.174, 2.864, 7.717], [9.26, 5.944, 0.11], [5.269, 2.944, 4.234], [1.035, 2.239, 10.569], [6.811, 1.897, 10.78], [2.316, 5.999, 5.602]], "O": [[4.683, 10.622, 3.259], [7.778, 2.669, 0.266], [8.965, 9.464, 4.497], [1.352, 1.664, 9.545], [0.695, 2.77, 0.624], [7.845, 6.011, 8.559], [6.874, 5.521, 3.181], [10.251, 6.013, 7.358], [2.426, 4.308, 8.445], [4.745, 1.691, 4.157], [4.332, 8.051, 2.682], [10.983, 9.183, 2.163], [9.955, 1.768, 7.827], [4.042, 1.386, 1.9], [10.647, 10.639, 9.099], [4.366, 8.878, 9.289], [8.128, 6.814, 0.082], [6.943, 4.659, 10.331], [1.816, 4.87, 4.997], [6.176, 0.928, 0.444], [0.248, 10.668, 4.303], [5.195, 3.781, 3.157], [0.153, 5.29, 2.961], [10.638, 3.435, 4.784], [1.223, 0.466, 7.222], [7.542, 5.292, 5.735], [5.108, 7.651, 7.192], [2.172, 5.485, 10.468], [4.178, 2.24, 10.467], [2.76, 2.227, 7.379], [8.5, 8.692, 1.382], [3.315, 6.492, 8.644], [1.021, 0.548, 1.992], [1.627, 6.432, 1.476], [10.006, 10.541, 6.62], [10.309, 6.732, 1.323], [4.593, 3.326, 8.409], [4.987, 5.645, 1.796], [3.813, 10.74, 10.969], [9.223, 1.049, 4.72], [10.083, 2.216, 2.555], [1.473, 3.005, 3.093], [5.757, 6.558, 9.539], [0.232, 8.267, 8.12], [8.163, 2.941, 6.795], [8.611, 7.159, 4.24], [1.845, 9.417, 9.833], [3.607, 7.151, 0.349], [10.04, 5.979, 10.011], [10.559, 8.67, 10.683], [5.862, 3.286, 5.421], [6.355, 2.177, 9.502], [3.28, 0.108, 8.4], [2.294, 9.585, 3.123], [8.957, 4.66, 0.59], [3.94, 8.858, 5.098], [8.116, 3.254, 4.166], [6.236, 7.935, 0.976], [1.525, 6.832, 6.333], [10.397, 7.945, 5.595], [3.646, 6.253, 5.434], [6.033, 7.304, 4.858], [9.431, 3.872, 8.59]], "Si": [[4.656, 7.517, 5.669], [10.079, 8.397, 1.104], [4.652, 7.4, 8.713], [4.848, 7.217, 1.416], [9.878, 10.692, 5.038], [4.539, 1.008, 0.41], [7.417, 3.687, 5.583], [7.264, 6.333, 4.525], [9.387, 5.489, 8.614], [3.82, 9.298, 3.543], [0.876, 10.261, 2.887], [3.309, 10.062, 9.578], [10.759, 0.391, 7.714], [0.06, 7.27, 6.865], [9.512, 2.483, 4.055], [0.561, 2.088, 2.113], [0.784, 4.183, 3.997], [0.299, 9.235, 9.413]]}}, "structure_relaxed_by_dft": {"cubic_cell_side_angstrom": 11.01, "positions_angstrom": {"B": [[7.884, 3.956, 0.064], [9.268, 8.125, 4.746], [6.847, 5.696, 9.498], [2.708, 5.424, 9.017], [4.483, 0.863, 3.127], [2.434, 6.272, 0.301], [5.085, 2.531, 9.401], [2.439, 0.962, 7.665], [7.491, 7.768, 0.826], [0.339, 6.041, 1.888], [3.324, 3.261, 7.935], [5.619, 4.934, 2.732], [9.154, 2.867, 7.709], [9.209, 5.923, 0.165], [5.223, 2.921, 4.281], [0.96, 2.362, 10.445], [6.817, 1.826, 10.762], [2.346, 5.927, 5.578]], "O": [[4.682, 10.526, 3.246], [7.77, 2.606, 0.328], [8.89, 9.411, 4.474], [1.351, 1.883, 9.397], [0.552, 2.791, 0.583], [7.809, 5.918, 8.538], [6.808, 5.494, 3.128], [10.202, 5.972, 7.328], [2.533, 4.348, 8.185], [4.758, 1.642, 4.206], [4.205, 7.968, 2.661], [10.901, 9.106, 2.18], [9.913, 1.754, 7.717], [4.036, 1.385, 1.942], [10.655, 10.616, 9.065], [4.416, 8.86, 9.25], [8.031, 6.748, 0.117], [6.902, 4.581, 10.324], [1.856, 4.805, 4.95], [6.161, 0.861, 0.48], [0.192, 10.692, 4.247], [5.13, 3.752, 3.198], [0.139, 5.274, 2.977], [10.576, 3.403, 4.786], [1.26, 0.471, 7.151], [7.452, 5.33, 5.711], [5.171, 7.621, 7.146], [2.186, 5.385, 10.294], [4.213, 2.227, 10.443], [2.841, 2.201, 7.236], [8.407, 8.678, 1.346], [3.284, 6.556, 8.552], [0.947, 0.544, 1.898], [1.552, 6.305, 1.358], [9.985, 10.45, 6.593], [10.19, 6.697, 1.339], [4.638, 3.278, 8.368], [4.892, 5.584, 1.783], [3.769, 10.678, 10.958], [9.093, 1.064, 4.765], [9.961, 2.191, 2.567], [1.426, 2.969, 3.038], [5.713, 6.476, 9.498], [0.24, 8.223, 8.066], [8.108, 3.019, 6.834], [8.591, 7.104, 4.155], [1.868, 9.326, 9.786], [3.538, 7.091, 0.301], [9.993, 5.976, 9.996], [10.498, 8.634, 10.63], [5.795, 3.297, 5.471], [6.386, 2.101, 9.472], [3.282, 0.129, 8.388], [2.258, 9.591, 3.126], [8.93, 4.62, 0.63], [3.875, 8.794, 5.09], [8.034, 3.283, 4.19], [6.137, 7.895, 0.973], [1.535, 6.765, 6.284], [10.358, 7.889, 5.536], [3.682, 6.186, 5.442], [6.01, 7.33, 4.765], [9.465, 3.829, 8.622]], "Si": [[4.661, 7.481, 5.638], [9.986, 8.367, 1.101], [4.67, 7.38, 8.658], [4.754, 7.156, 1.393], [9.782, 10.65, 5.025], [4.527, 0.991, 0.457], [7.346, 3.72, 5.614], [7.222, 6.323, 4.452], [9.368, 5.447, 8.604], [3.772, 9.237, 3.533], [0.836, 10.234, 2.853], [3.318, 10.006, 9.549], [10.742, 0.396, 7.657], [0.076, 7.22, 6.811], [9.414, 2.48, 4.072], [0.481, 2.082, 2.06], [0.78, 4.141, 3.982], [0.319, 9.18, 9.365]]}}, "run_times": ["melt and quench on the learned potential PET-MAD-S 1.6, 6 runs (99 atoms): 2,762 to 7,239 s each on 4 vCPUs (AMD EPYC, Intel Xeon).", "r²SCAN+rVV10 relaxation in VASP, 6 runs (99 atoms): 215 to 716 s each on 16 vCPUs (AMD EPYC, Intel Xeon).", "r²SCAN response to a field in VASP, 4 runs (99 atoms): 740 to 1,401 s each on 16 vCPUs (AMD EPYC, Intel Xeon).", "r²SCAN response to a field in VASP (again, by damped steps, as the Born charges had missed their sum rule), 3 runs (99 atoms): 1,922 to 1,981 s each on 16 vCPUs (AMD EPYC).", "r²SCAN+rVV10 force constants in VASP, 4 runs (99 atoms): 458 to 884 s each on 16 vCPUs (AMD EPYC, Intel Xeon).", "r²SCAN+rVV10 elastic constants in VASP, 6 runs (99 atoms): 448 to 1,184 s each on 16 vCPUs (AMD EPYC, Intel Xeon).", "HSE06 levels in VASP, 4 runs (99 atoms): 83 to 124 s each on 16 vCPUs (AMD EPYC, Intel Xeon).", "r²SCAN optical spectrum in VASP, 4 runs (99 atoms): 341 to 618 s each on 16 vCPUs (AMD EPYC, Intel Xeon)."]}